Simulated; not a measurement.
{"formula": "Ba2Au4ZnIn3", "space_group": "P-4m2", "property": "electric field gradients and quadrupole couplings", "method": {"name": "r²SCAN", "program": "dft", "known_error": "These runs use's own PAW data, which differ from the ground state's."}, "notes": ["The gradients are for atoms at rest. Vzz is the tensor's principal value of largest size. A coupling is the size of eQVzz/h, for the isotope's tabulated quadrupole moment Q (Stone, IAEA, INDC(NDS)-0833, 2021). A site's number counts its element's sites in the structure's order.", "Spin–orbit coupling is left out, which can move the gradients at and beside Au and In. In our tests it moved some heavy elements' by next to nothing, and Bi's in Bi₂Se₃ by over half."], "caution": "Some of these results are doubtful; see the notes after them.", "values": {"sites": {"Ba": {"Vzz_1e21_V_per_m2": 1.75, "asymmetry": 0.3, "isotope": "137Ba", "quadrupole_coupling_size_MHz": 9.97, "highest_NQR_line_MHz": 5.06}, "Au1": {"Vzz_1e21_V_per_m2": 10.8, "asymmetry": 0.0, "Vzz_axis": "along c", "isotope": "197Au", "quadrupole_coupling_size_MHz": 143, "highest_NQR_line_MHz": 71.6}, "Au2": {"Vzz_1e21_V_per_m2": 7.75, "asymmetry": 0.0, "Vzz_axis": "along c", "isotope": "197Au", "quadrupole_coupling_size_MHz": 102, "highest_NQR_line_MHz": 51.2}, "Au3": {"Vzz_1e21_V_per_m2": 10.9, "asymmetry": 0.78, "Vzz_axis": "at right angles to c", "isotope": "197Au", "quadrupole_coupling_size_MHz": 144, "highest_NQR_line_MHz": 79.1}, "Zn": {"Vzz_1e21_V_per_m2": 4.93, "asymmetry": 0.0, "isotope": "67Zn", "quadrupole_coupling_size_MHz": 14.5, "highest_NQR_line_MHz": 4.36}, "In1": {"Vzz_1e21_V_per_m2": 2.14, "asymmetry": 0.0, "isotope": "115In", "quadrupole_coupling_size_MHz": 40.0, "highest_NQR_line_MHz": 6.67}, "In2": {"Vzz_1e21_V_per_m2": -1.26, "asymmetry": 0.48, "isotope": "115In", "quadrupole_coupling_size_MHz": 23.5, "highest_NQR_line_MHz": 3.83}}}, "structure": {"cell": {"a": 4.918, "c": 10.6}, "sites": [["Ba", "2g", 0, 0.5, 0.25], ["Au", "1a", 0, 0, 0], ["Au", "1b", 0.5, 0.5, 0], ["Au", "2g", 0, 0.5, 0.6155], ["Zn", "1c", 0.5, 0.5, 0.5], ["In", "1d", 0, 0, 0.5], ["In", "2g", 0, 0.5, 0.8762]], "relaxed_in": "r²SCAN", "starting_structure": "a calculated one from the Alexandria database"}, "ground_state": {"method": "r²SCAN", "program": "dft", "energy_above_hull_meV_per_atom": 32, "magnetic_order": "none"}, "notes_on_the_results": {"notes": ["By Löwdin's projections in the DFT code, Au1's d orbitals hold 9.68 electrons, and dxy + dx²−y² − (dxz + dyz)/2 − dz² is −0.01, with z along the axis of Vzz; Au2's d orbitals hold 9.68 electrons, and dxy + dx²−y² − (dxz + dyz)/2 − dz² is 0.00, with z along the axis of Vzz; Au3's d orbitals hold 9.68 electrons, and dxy + dx²−y² − (dxz + dyz)/2 − dz² is −0.03, with z along the axis of Vzz. These counts move charge from anions to cations, so they compare only between sites with like neighbours, and to about 0.03 electron. A positive imbalance makes Vzz more positive, but uneven p orbitals, which aren't counted, often outweigh it.", "The gradient at Au1, Au2 and Au3 is less sure than the known error says. Those of linear gold(I) were 11 to 38% too small, and those of square-planar gold(III) up to 1.9 mm/s off, most of all where the measured one is near zero.", "At Ba, Zn, In1 and In2, a coarser mesh of k-points may change the gradient by up to a quarter, or by 0.04 × 10²¹ V/m² where it is small."]}, "run_times": {"this_property": ["r²SCAN single point with electric field gradients (10 atoms, 1,568 k-points): 3.2 min on 4 vCPUs (Intel Xeon).", "r²SCAN single point with electric field gradients on a coarser k-mesh as a check (10 atoms, 726 k-points): 44 s on 4 vCPUs (Intel Xeon).", "r²SCAN single point (10 atoms, 384 k-points): 47 s on 4 vCPUs (AMD EPYC).", "Together these used 19 vCPU-minutes."]}}